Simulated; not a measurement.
{"formula": "Bi2ZnO5", "space_group": "Pbca", "property": "spin–orbit splittings at the band edges", "method": {"name": "r²SCAN with spin–orbit coupling", "program": "dft", "known_error": "In our tests on 11 semiconductors with no atom heavier than tellurium, r²SCAN's split-off energies were typically 5% under the measured ones (in Carrier and Wei, arXiv:cond-mat/0403409), while its gaps are usually too narrow, and its spin splittings have had only one test against measurement (Sakano et al., arXiv:1205.3005)."}, "notes": ["The bands, and so the gap, were made self-consistent with spin–orbit coupling, with no atom moved.", "The crystal has an inversion, which with time reversal keeps every level twofold, so no band's spins are split.", "The remaining notes are on the crystal's structure and ground state.", "The gap of an oxide of Zn, Cd, In or tetravalent Sn in r²SCAN is often half the real one."], "caution": "The crystal's structure or ground state is in some doubt; see the notes after the results.", "structure": {"cell": {"a": 5.524, "b": 16.029, "c": 10.074}, "sites": [["Bi", "8c", 0.1137, 0.2497, 0.1361], ["Bi", "8c", 0.1118, 0.0631, 0.3828], ["Zn", "8c", 0.0533, 0.1007, 0.8588], ["O", "8c", 0.09, 0.5098, 0.2751], ["O", "8c", 0.0267, 0.6767, 0.1909], ["O", "8c", 0.184, 0.5524, 0.9837], ["O", "8c", 0.1771, 0.6367, 0.5061], ["O", "8c", 0.3142, 0.1733, 0.7749]], "relaxed_in": "r²SCAN", "starting_structure": "a calculated one from the Materials Project"}, "values": {"r²SCAN_gap_without_the_coupling_eV": 0.74, "r²SCAN_gap_with_the_coupling_eV": 0.74, "valence_top_at": "Γ", "conduction_bottom_at": "Γ", "valence_spin_splitting_meV": 0, "valence_spin_splitting_coefficient_α_eV_Å": 0, "conduction_spin_splitting_meV": 0, "conduction_spin_splitting_coefficient_α_eV_Å": 0}, "ground_state": {"method": "r²SCAN", "program": "dft", "energy_above_hull_meV_per_atom": 33, "magnetic_order": "none"}, "notes_on_the_results": {"notes": ["Without the coupling, neither edge is a threefold level that lies clear of the other bands, so no split-off energy is given.", "The remaining notes are on the crystal's structure and ground state.", "The crystal's relaxation moved far from the starting structure.", "The ground state's band edges weren't searched for again with spin–orbit coupling, so its gap with that may be too wide."]}, "run_times": {"this_property": ["r²SCAN+SOC single point with band energies (64 atoms, 24 k-points, with a search for the band edges over many further k-points): 1.8 min on 16 vCPUs (AMD EPYC)."]}}